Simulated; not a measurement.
{"subject": "A step of wet etching: the Si–O bond of Si(OSiH₃)₃–OSiH₃, attacked in water by H₃PO₄, with 3 further water molecules", "context": "The cluster is a free molecule that stands for one site of SiO₂, with no lattice to hold it. The etchant is met in hot phosphoric acid. Clusters and etchants are crossed systematically, so this needn't be a workable etch, and one step's rate isn't a film's etch rate.", "cluster_smiles": "[SiH3]O[Si:1](O[SiH3])(O[SiH3])[O:2][SiH3]", "etchant_smiles": "[OH:3]P(O)(O)=O", "numbered_atoms": "1 is the centre, 2 leaves it, and 3 or an atom like it attacks. Protons on N, O, S and halogens are free to move, so the names are of the starting forms.", "total_charge": 0, "method": {"search": "A learned potential (OrbMol-v2), with a correction for the solvent that we fitted to DFT, searched at random for the complexes, intermediates and saddles, with protons passing directly or by way of the other molecules. It kept only paths on which the named etchant breaks the named bond, though a water may bind the centre too, and which leave the cluster's other bonds whole. So an attack by another of the molecules, on another bond or on a capping group may be faster. Most of that search ran on a quicker network that we taught to copy the potential, which then refined the lowest. All structures are closed shells, so no path by way of radicals, or of the solid's own electrons and holes, was searched.", "structures_and_vibrations": "B3LYP-D4 in PySCF, in a C-PCM continuum of water with SMD's radii (but at least 2 Å for metals), then converged the lowest candidates, followed each saddle downhill to both its ends by relaxations in short steps, and gave the vibrations, by differences of its forces. Its basis is def2-SVP on H to F, and def2-TZVP on heavier atoms without the main groups' f functions, with diffuse functions on N, chalcogens and halogens. Every structure, vibration and energy here is from DFT or beyond. ", "energies": "Final energies are single points by PySCF, in the def2-TZVPD basis with density fitting, in SMD's continuum of water at 25 °C, with SMD18's radii for Br and I and at least 2 Å for each metal. Elements past Kr have def2's scalar-relativistic core potentials, and there is no other relativity, no spin–orbit coupling and no counterpoise correction. The second continuum is C-PCM, with 1.2 times the van der Waals radii (1.32 Å for H, and at least 2.4 Å for metals) and no surface tensions. The values in a vacuum are on the same structures. There most ions with two or more negative charges don't bind their last electrons, which only the basis holds in. CCSD(T) is a composite estimate of its basis limit in a vacuum, with ωB97M-V's solvation energy added: Hartree–Fock in quadruple zeta, MP2's correlation extrapolated from triple and quadruple zeta (both by PySCF), and Psi4's DLPNO-CCSD(T) less its local MP2 in triple zeta, with its normal cut-offs, but for a tight one on pairs and looser ones on triples. The bases are jun-cc-pV(n+d)Z for H, B to F and Al to Cl, cc-pwCVnZ for the d block, and aug-cc-pwCVnZ less its highest diffuse shell for the heavier p block, with core potentials from Cu on. The d block's outer cores and the heavier p block's d shells are correlated, and other cores are frozen. On 14 small reactions of ours, the local approximation was 0.014 eV (0.6% of their mean size) from canonical CCSD(T) on average, and at most 0.04 eV (3%), and bound every complex a little too weakly.", "charges_and_bond_orders": "Charges, Wiberg's bond orders (both in intrinsic atomic orbitals) and frontier levels are ωB97M-V's in SMD. Atoms are numbered by their lines in that point's own structure, and angles are in degrees.", "free_energies": "A free energy adds to each method's energy the zero-point and thermal terms of a rigid rotor and harmonic oscillator, with Grimme's free-rotor entropy for soft modes, at 1 mol/L. Each state is the lowest arrangement that was found for it, with no symmetry number or entropy of conformers, so values are for one bond. Changes of conformer and of hydrogen bonds, the moves of protons away from an intermediate's centre or within the reactants' and products' complexes, and a metal's uptake of water are all taken to be fast.", "barriers_and_rates": "The barrier is the largest rise in free energy along the path, from the separate reactants, their complex, or any intermediate that is reached before that rise's top. B3LYP-D4, with estimated thermal terms, judges which minima off the path are so reached. But where such a minimum seemed deep enough to raise the barrier, and its way in lay within about 30 kJ/mol of that top, ωB97M-V at 25 °C settles it for all methods. Every method's barrier is along the path that is lowest by ωB97M-V, which needn't be its own lowest. Rates are Eyring's, with no tunnelling or recrossing. The continuum is that of pure water at 25 °C at every temperature, which is a rough stand-in for a hot or concentrated bath, and its own entropy is counted in the energy. Bringing molecules together costs a gas's entropy here, so a barrier from the separate reactants probably grows too fast with temperature, by roughly 15 kJ/mol in 100 K, and these rates give no reliable activation energy."}, "known_errors": "These calculations missed their check against measurements, in every method. On 31 measured rates of molecules in water, ωB97M-V's barriers are 13 kJ/mol (17%) off on average, which is over a hundredfold in rate. It orders 49 of 53 clearly different pairs of molecules' rates rightly, but its differences are about as far off as the measured ones are large. Against 19 etch rates of Si, Ge and their compounds, each taken as one site's barrier, it's 27 kJ/mol (30%) off, and orders only 16 of 21 clear pairs rightly, so it doesn't predict selectivities. Its 22 activation energies are 30 kJ/mol (51%) too low on average. No molecule tested an oxidation, fluoride's attack on Si, or any bond of Si or Ge but Si–O, and nothing tested HfO₂, ZrO₂, a low-k film or any III–V compound but AlN. For Si–O bonds, ωB97M-V's barriers are 13 kJ/mol (19%) too high on average for four methylsiloxanes with H₃O⁺ and OH⁻, but 30 (30%) too low against six etch rates of silica. In our own tests, three new searches in place of the one, with an earlier and less thorough way of following them up, moved 102 barriers by 4 kJ/mol (6%) on average, 13 of them by over 10, and by at most 26. Converging and vibrating the structures again in a triple-zeta basis on every atom moved 21 smaller cases' barriers by 1.2 kJ/mol (1.4%) on average, and by at most 4. The forces leave out the grid's response. Adding it, on a finer grid, moved 34 structures' free energies by 0.3 kJ/mol on average (0.4% of a typical barrier), and by at most 3.", "separate_reactants": {"about": "The zero of every level is the cluster alone at 1 mol/L, and the etchant together with its waters at 1 mol/L, each in the continuum.", "cluster": {"centre": "Si3", "centre's_charge": 1.95, "centre's_neighbours": [{"atoms": "Si3–O8", "group": "O(Si), which leaves", "length_ang": 1.62, "bond_order": 0.73, "charge": -1.02, "hydrogen_bonds_accepted": 0}, {"atoms": "Si3–O2", "group": "O(Si)", "length_ang": 1.618, "bond_order": 0.73, "charge": -1.01, "hydrogen_bonds_accepted": 0, "angle_from_the_leaving_atom": 110}, {"atoms": "Si3–O4", "group": "O(Si)", "length_ang": 1.62, "bond_order": 0.73, "charge": -1.02, "hydrogen_bonds_accepted": 0, "angle_from_the_leaving_atom": 110}, {"atoms": "Si3–O6", "group": "O(Si)", "length_ang": 1.615, "bond_order": 0.74, "charge": -1.01, "hydrogen_bonds_accepted": 0, "angle_from_the_leaving_atom": 110}], "highest_filled_eV": -11.039, "lowest_empty_eV": 0.713, "imaginary_modes_counted_as_real_per_cm": ["9i"]}, "etchant_with_its_waters": {"molecules": "H₃PO₄ + 3 H₂O", "highest_filled_eV": -11.023, "imaginary_modes_counted_as_real_per_cm": ["14i"]}}, "mechanism": "associative: the centre takes a new group, and the bond breaks afterwards", "lowest_path_found": [{"point": "the reactants' complex", "molecules": "Si₅H₁₂O₄ + H₃PO₄ + 3 H₂O", "free_energy_at_25_C_kJ_per_mol": {"ωB97M-V": 32.8, "PBE0-D3(BJ)": 28.1, "r²SCAN-D4": 29.4, "LC-ωPBE-D3(BJ)": 29.8, "ωB97M-V in C-PCM": 33.3}, "energy_without_thermal_terms_by_ωB97M-V_kJ_per_mol": -39.1, "centre": "Si3", "centre's_charge": 1.94, "centre's_neighbours": [{"atoms": "Si3–O8", "group": "O(Si), which leaves", "length_ang": 1.625, "bond_order": 0.72, "charge": -1.0, "hydrogen_bonds_accepted": 1}, {"atoms": "Si3–O2", "group": "O(Si)", "length_ang": 1.611, "bond_order": 0.75, "charge": -1.0, "hydrogen_bonds_accepted": 0, "angle_from_the_leaving_atom": 110}, {"atoms": "Si3–O4", "group": "O(Si)", "length_ang": 1.607, "bond_order": 0.76, "charge": -1.0, "hydrogen_bonds_accepted": 0, "angle_from_the_leaving_atom": 109}, {"atoms": "Si3–O6", "group": "O(Si)", "length_ang": 1.637, "bond_order": 0.7, "charge": -1.0, "hydrogen_bonds_accepted": 1, "angle_from_the_leaving_atom": 108}], "imaginary_modes_counted_as_real_per_cm": ["9i"]}, {"point": "saddle 1", "what": "Between the two ends of its descents, Si3–O14 forms.", "unstable_mode_per_cm": "91i", "that_mode_mostly_changes": ["Si3–O14"], "free_energy_at_25_C_kJ_per_mol": {"ωB97M-V": 62.7, "PBE0-D3(BJ)": 64.8, "r²SCAN-D4": 61.0, "LC-ωPBE-D3(BJ)": 62.7, "ωB97M-V in C-PCM": 62.2}, "energy_without_thermal_terms_by_ωB97M-V_kJ_per_mol": -21.4, "centre": "Si3", "centre's_charge": 1.87, "centre's_neighbours": [{"atoms": "Si3–O8", "group": "O(Si), which leaves", "length_ang": 1.659, "bond_order": 0.68, "charge": -0.99, "hydrogen_bonds_accepted": 1}, {"atoms": "Si3–O2", "group": "O(Si)", "length_ang": 1.691, "bond_order": 0.61, "charge": -1.02, "hydrogen_bonds_accepted": 0, "angle_from_the_leaving_atom": 95}, {"atoms": "Si3–O4", "group": "O(Si)", "length_ang": 1.633, "bond_order": 0.73, "charge": -1.0, "hydrogen_bonds_accepted": 0, "angle_from_the_leaving_atom": 121}, {"atoms": "Si3–O6", "group": "O(Si)", "length_ang": 1.653, "bond_order": 0.68, "charge": -0.99, "hydrogen_bonds_accepted": 1, "angle_from_the_leaving_atom": 117}, {"atoms": "Si3–O14", "group": "O(P)", "length_ang": 2.139, "bond_order": 0.27, "charge": -0.97, "hydrogen_bonds_accepted": 0, "angle_from_the_leaving_atom": 83}]}, {"point": "intermediate 1", "what": "an adduct", "molecules": "Si₅H₁₅PO₈ + 3 H₂O", "free_energy_at_25_C_kJ_per_mol": {"ωB97M-V": 55.7, "PBE0-D3(BJ)": 55.6, "r²SCAN-D4": 51.8, "LC-ωPBE-D3(BJ)": 53.3, "ωB97M-V in C-PCM": 52.0}, "energy_without_thermal_terms_by_ωB97M-V_kJ_per_mol": -28.0, "centre": "Si3", "centre's_charge": 1.86, "centre's_neighbours": [{"atoms": "Si3–O8", "group": "O(Si), which leaves", "length_ang": 1.673, "bond_order": 0.66, "charge": -0.99, "hydrogen_bonds_accepted": 1}, {"atoms": "Si3–O2", "group": "O(Si)", "length_ang": 1.654, "bond_order": 0.69, "charge": -1.0, "hydrogen_bonds_accepted": 0, "angle_from_the_leaving_atom": 119}, {"atoms": "Si3–O4", "group": "O(Si)", "length_ang": 1.724, "bond_order": 0.57, "charge": -1.02, "hydrogen_bonds_accepted": 0, "angle_from_the_leaving_atom": 93}, {"atoms": "Si3–O6", "group": "O(Si)", "length_ang": 1.674, "bond_order": 0.67, "charge": -1.01, "hydrogen_bonds_accepted": 1, "angle_from_the_leaving_atom": 120}, {"atoms": "Si3–O14", "group": "O(P)", "length_ang": 1.899, "bond_order": 0.4, "charge": -0.95, "hydrogen_bonds_accepted": 0, "angle_from_the_leaving_atom": 86}]}, {"point": "saddle 2", "what": "Between the two ends of its descents, H30 moves from O16 to O8.", "unstable_mode_per_cm": "354i", "that_mode_mostly_changes": ["O16–H30", "O8–H30"], "free_energy_at_25_C_kJ_per_mol": {"ωB97M-V": 76.4, "PBE0-D3(BJ)": 72.6, "r²SCAN-D4": 70.2, "LC-ωPBE-D3(BJ)": 70.2, "ωB97M-V in C-PCM": 76.2}, "energy_without_thermal_terms_by_ωB97M-V_kJ_per_mol": -8.4, "centre": "Si3", "centre's_charge": 1.86, "centre's_neighbours": [{"atoms": "Si3–O8", "group": "OH(Si), which leaves", "length_ang": 1.888, "bond_order": 0.41, "charge": -0.88, "hydrogen_bonds_accepted": 0}, {"atoms": "Si3–O2", "group": "O(Si)", "length_ang": 1.745, "bond_order": 0.56, "charge": -1.01, "hydrogen_bonds_accepted": 1, "angle_from_the_leaving_atom": 177}, {"atoms": "Si3–O4", "group": "O(Si)", "length_ang": 1.647, "bond_order": 0.7, "charge": -1.0, "hydrogen_bonds_accepted": 0, "angle_from_the_leaving_atom": 89}, {"atoms": "Si3–O6", "group": "O(Si)", "length_ang": 1.649, "bond_order": 0.69, "charge": -1.0, "hydrogen_bonds_accepted": 0, "angle_from_the_leaving_atom": 86}, {"atoms": "Si3–O14", "group": "O(P)", "length_ang": 1.689, "bond_order": 0.61, "charge": -0.96, "hydrogen_bonds_accepted": 0, "angle_from_the_leaving_atom": 85}], "other_changing_bonds": [{"atoms": "O8–H30", "length_ang": 1.154, "bond_order": 0.47}, {"atoms": "O16–H30", "length_ang": 1.272, "bond_order": 0.36}]}, {"point": "intermediate 2", "what": "an adduct", "molecules": "Si₅H₁₅PO₈ + 3 H₂O", "free_energy_at_25_C_kJ_per_mol": {"ωB97M-V": 76.2, "PBE0-D3(BJ)": 75.1, "r²SCAN-D4": 73.9, "LC-ωPBE-D3(BJ)": 72.0, "ωB97M-V in C-PCM": 74.0}, "energy_without_thermal_terms_by_ωB97M-V_kJ_per_mol": -10.0, "centre": "Si3", "centre's_charge": 1.87, "centre's_neighbours": [{"atoms": "Si3–O8", "group": "OH(Si), which leaves", "length_ang": 1.948, "bond_order": 0.37, "charge": -0.85, "hydrogen_bonds_accepted": 0}, {"atoms": "Si3–O2", "group": "O(Si)", "length_ang": 1.729, "bond_order": 0.58, "charge": -1.01, "hydrogen_bonds_accepted": 1, "angle_from_the_leaving_atom": 177}, {"atoms": "Si3–O4", "group": "O(Si)", "length_ang": 1.64, "bond_order": 0.71, "charge": -1.0, "hydrogen_bonds_accepted": 0, "angle_from_the_leaving_atom": 88}, {"atoms": "Si3–O6", "group": "O(Si)", "length_ang": 1.644, "bond_order": 0.69, "charge": -1.0, "hydrogen_bonds_accepted": 0, "angle_from_the_leaving_atom": 84}, {"atoms": "Si3–O14", "group": "O(P)", "length_ang": 1.683, "bond_order": 0.62, "charge": -0.96, "hydrogen_bonds_accepted": 0, "angle_from_the_leaving_atom": 84}]}, {"point": "saddle 3", "what": "Between the two ends of its descents, Si3–O8 breaks.", "unstable_mode_per_cm": "97i", "that_mode_mostly_changes": ["Si3–O8"], "free_energy_at_25_C_kJ_per_mol": {"ωB97M-V": 76.1, "PBE0-D3(BJ)": 77.6, "r²SCAN-D4": 76.7, "LC-ωPBE-D3(BJ)": 75.1, "ωB97M-V in C-PCM": 73.2}, "energy_without_thermal_terms_by_ωB97M-V_kJ_per_mol": -8.6, "note": "By ωB97M-V, with the thermal terms, it lies under a neighbouring minimum, and so is no barrier from that side.", "centre": "Si3", "centre's_charge": 1.89, "centre's_neighbours": [{"atoms": "Si3–O8", "group": "OH(Si), which leaves", "length_ang": 2.227, "bond_order": 0.22, "charge": -0.86, "hydrogen_bonds_accepted": 0}, {"atoms": "Si3–O2", "group": "O(Si)", "length_ang": 1.687, "bond_order": 0.63, "charge": -1.01, "hydrogen_bonds_accepted": 1, "angle_from_the_leaving_atom": 177}, {"atoms": "Si3–O4", "group": "O(Si)", "length_ang": 1.622, "bond_order": 0.74, "charge": -1.0, "hydrogen_bonds_accepted": 0, "angle_from_the_leaving_atom": 83}, {"atoms": "Si3–O6", "group": "O(Si)", "length_ang": 1.626, "bond_order": 0.72, "charge": -1.0, "hydrogen_bonds_accepted": 0, "angle_from_the_leaving_atom": 80}, {"atoms": "Si3–O14", "group": "O(P)", "length_ang": 1.667, "bond_order": 0.64, "charge": -0.96, "hydrogen_bonds_accepted": 0, "angle_from_the_leaving_atom": 80}]}, {"point": "the products' complex", "molecules": "Si₄H₁₁PO₇ + SiH₄O + 3 H₂O", "free_energy_at_25_C_kJ_per_mol": {"ωB97M-V": 38.5, "PBE0-D3(BJ)": 32.1, "r²SCAN-D4": 33.5, "LC-ωPBE-D3(BJ)": 33.7, "ωB97M-V in C-PCM": 35.9}, "energy_without_thermal_terms_by_ωB97M-V_kJ_per_mol": -36.3, "centre": "Si3", "centre's_charge": 1.95, "centre's_neighbours": [{"atoms": "Si3–O8", "group": "OH(Si), which leaves", "length_ang": 3.626, "bond_order": 0, "charge": -0.92, "hydrogen_bonds_accepted": 0}, {"atoms": "Si3–O2", "group": "O(Si)", "length_ang": 1.603, "bond_order": 0.76, "charge": -1.0, "hydrogen_bonds_accepted": 0}, {"atoms": "Si3–O4", "group": "O(Si)", "length_ang": 1.601, "bond_order": 0.77, "charge": -1.0, "hydrogen_bonds_accepted": 0}, {"atoms": "Si3–O6", "group": "O(Si)", "length_ang": 1.629, "bond_order": 0.72, "charge": -1.0, "hydrogen_bonds_accepted": 1}, {"atoms": "Si3–O14", "group": "O(P)", "length_ang": 1.642, "bond_order": 0.68, "charge": -0.97, "hydrogen_bonds_accepted": 0}]}], "barrier": {"at_25_C_kJ_per_mol": {"ωB97M-V": 76.4, "PBE0-D3(BJ)": 77.6, "r²SCAN-D4": 76.7, "LC-ωPBE-D3(BJ)": 75.1, "ωB97M-V in C-PCM": 76.2}, "range_over_the_methods_kJ_per_mol": 2.5, "that_range_as_percent_of_ωB97M-V's_barrier": 3, "by_ωB97M-V_it_runs": "from the separate reactants to saddle 2", "its_parts_by_ωB97M-V_kJ_per_mol": {"energy_in_a_vacuum": -79.0, "the_continuum": 70.6, "zero_point_energy": 9.3, "thermal_enthalpy": -8.7, "minus_T_times_entropy": 84.2}, "the_same_rise_by_the_structures'_B3LYP-D4_kJ_per_mol": 74.8}, "rates": [{"celsius": 25, "barrier_by_ωB97M-V_kJ_per_mol": 76.4, "log10_of_the_rate_per_second_with_1_mol_per_L_of_etchant": {"ωB97M-V": -0.6, "PBE0-D3(BJ)": -0.8, "r²SCAN-D4": -0.6, "LC-ωPBE-D3(BJ)": -0.4, "ωB97M-V in C-PCM": -0.6}, "log10_of_the_dilute_rate_constant_from_the_separate_reactants_by_ωB97M-V_L_per_mol_s": -0.6}, {"celsius": 80, "barrier_by_ωB97M-V_kJ_per_mol": 90.7, "log10_of_the_rate_per_second_with_1_mol_per_L_of_etchant": {"ωB97M-V": -0.5, "PBE0-D3(BJ)": -0.6, "r²SCAN-D4": -0.4, "LC-ωPBE-D3(BJ)": -0.2, "ωB97M-V in C-PCM": -0.5}}, {"celsius": 160, "barrier_by_ωB97M-V_kJ_per_mol": 111.1, "log10_of_the_rate_per_second_with_1_mol_per_L_of_etchant": {"ωB97M-V": -0.4, "PBE0-D3(BJ)": -0.3, "r²SCAN-D4": -0.2, "LC-ωPBE-D3(BJ)": 0.0, "ωB97M-V in C-PCM": -0.4}}], "another_path": {"mechanism": "associative: the centre takes a new group, and the bond breaks afterwards", "points": ["the reactants' complex", "saddle 1", "intermediate 1", {"point": "saddle 4", "what": "Between the two ends of its descents, Si3–O8 breaks and H32 moves from O13 to O8.", "unstable_mode_per_cm": "595i", "that_mode_mostly_changes": ["O13–H32", "O8–H32"], "free_energy_at_25_C_kJ_per_mol": {"ωB97M-V": 87.5, "PBE0-D3(BJ)": 77.6, "r²SCAN-D4": 74.6, "LC-ωPBE-D3(BJ)": 76.6, "ωB97M-V in C-PCM": 92.0}, "energy_without_thermal_terms_by_ωB97M-V_kJ_per_mol": 4.2, "centre": "Si3", "centre's_charge": 1.86, "centre's_neighbours": [{"atoms": "Si3–O8", "group": "OH(Si), which leaves", "length_ang": 1.908, "bond_order": 0.41, "charge": -0.9, "hydrogen_bonds_accepted": 0}, {"atoms": "Si3–O2", "group": "O(Si)", "length_ang": 1.73, "bond_order": 0.57, "charge": -1.0, "hydrogen_bonds_accepted": 1, "angle_from_the_leaving_atom": 177}, {"atoms": "Si3–O4", "group": "O(Si)", "length_ang": 1.649, "bond_order": 0.7, "charge": -1.0, "hydrogen_bonds_accepted": 0, "angle_from_the_leaving_atom": 89}, {"atoms": "Si3–O6", "group": "O(Si)", "length_ang": 1.67, "bond_order": 0.67, "charge": -0.99, "hydrogen_bonds_accepted": 1, "angle_from_the_leaving_atom": 85}, {"atoms": "Si3–O14", "group": "O(P)", "length_ang": 1.678, "bond_order": 0.64, "charge": -0.96, "hydrogen_bonds_accepted": 0, "angle_from_the_leaving_atom": 88}], "other_changing_bonds": [{"atoms": "O8–H32", "length_ang": 1.176, "bond_order": 0.43}, {"atoms": "O13–H32", "length_ang": 1.232, "bond_order": 0.39}]}, "the products' complex"], "barrier_at_25_C_kJ_per_mol": {"ωB97M-V": 87.5, "PBE0-D3(BJ)": 77.6, "r²SCAN-D4": 74.6, "LC-ωPBE-D3(BJ)": 76.6, "ωB97M-V in C-PCM": 92.0}}, "net_reaction": {"about": "That bond's reaction with the neutral reagent, between separate molecules in the continuum with no explicit water, each at 1 mol/L but for water, which is pure. Against eight measured equilibria, ωB97M-V's net reactions are 28 kJ/mol (109%) too favourable for the four in which HF replaces a borate's OH, and 6 (47%) off on average for the rest.", "smiles": "O=P(O)(O)O + [SiH3]O[Si](O[SiH3])(O[SiH3])O[SiH3] >> O=P(O)(O)O[Si](O[SiH3])(O[SiH3])O[SiH3] + O[SiH3]", "free_energy_at_25_C_kJ_per_mol": {"ωB97M-V": 14.3, "PBE0-D3(BJ)": 15.1, "r²SCAN-D4": 16.3, "LC-ωPBE-D3(BJ)": 13.0, "CCSD(T)": 16.2, "ωB97M-V in C-PCM": 19.3}, "energy_without_thermal_terms_by_ωB97M-V_kJ_per_mol": -0.6}, "starts_in_the_search": 10104, "series": ["Si–OSiH₃, with OH or OSiH₃ on the centre, in which what changes is the number of OSiH₃ groups on the centre", "Si–OSiH₃, with F or OSiH₃ on the centre, in which what changes is the number of OSiH₃ groups on the centre", "Si–OSiH₃, with OSiH₃ or CH₃ on the centre, in which what changes is the number of CH₃ groups on the centre", "Si–OSiH₃, with OSiH₃ or H on the centre, in which what changes is the number of H groups on the centre", "Si(OSiH₃)₃–OSiH₃ with each etchant"], "structures_ang": {"the separate cluster": ["Si -1.192 -1.717 2.276", "O -0.596 -0.362 1.550", "Si -0.119 0.371 0.189", "O 1.457 0.733 0.298", "Si 2.892 0.341 1.013", "O -0.957 1.737 -0.004", "Si -1.911 2.668 -0.976", "O -0.377 -0.610 -1.075", "Si 0.247 -1.410 -2.373", "H -0.313 -2.060 3.416", "H -2.563 -1.438 2.763", "H -1.220 -2.835 1.303", "H 3.979 0.722 0.084", "H 2.938 -1.116 1.281", "H 3.029 1.087 2.286", "H -2.137 1.975 -2.267", "H -3.203 2.896 -0.291", "H -1.230 3.962 -1.209", "H -0.202 -0.740 -3.615", "H 1.728 -1.398 -2.302", "H -0.251 -2.804 -2.345"], "the reactants' complex": ["Si -4.139 1.191 1.951", "O -2.803 0.296 1.570", "Si -1.418 0.126 0.766", "O -1.474 -1.107 -0.263", "Si -1.521 -2.726 -0.578", "O -0.222 -0.143 1.852", "Si 0.006 0.148 3.485", "O -1.062 1.489 -0.044", "Si -1.145 2.133 -1.579", "O 1.937 -1.298 0.605", "P 2.681 -0.237 -0.313", "O 1.622 0.338 -1.312", "O 3.084 0.984 0.576", "O 3.862 -0.892 -0.925", "O 1.049 -1.153 -3.314", "O 3.357 -2.548 -3.055", "O 1.226 2.595 1.356", "H -4.246 1.256 3.425", "H -3.996 2.553 1.386", "H -5.332 0.525 1.382", "H -1.103 -2.921 -1.984", "H -0.598 -3.437 0.334", "H -2.905 -3.219 -0.390", "H -0.626 1.437 3.840", "H -0.614 -0.954 4.254", "H 1.465 0.183 3.710", "H -1.100 1.052 -2.585", "H -0.004 3.058 -1.732", "H -2.421 2.877 -1.697", "H 1.152 -0.943 1.088", "H 0.404 2.345 0.891", "H 2.343 1.619 0.878", "H 1.848 -1.744 -3.331", "H 1.338 -0.275 -2.086", "H 3.643 -1.982 -2.298", "H 4.011 -2.394 -3.753", "H 0.289 -1.742 -3.187", "H 1.410 3.507 1.079"], "saddle 1": ["Si 2.077 -3.471 0.032", "O 1.380 -2.111 0.621", "Si 0.393 -0.882 0.007", "O -0.166 -1.685 -1.299", "Si -1.289 -1.518 -2.498", "O 1.570 0.253 -0.233", "Si 2.880 0.658 0.705", "O -0.537 -0.733 1.373", "Si -0.689 -1.843 2.610", "O -0.255 2.488 -2.386", "P -0.911 2.102 -1.034", "O -0.149 2.922 0.073", "O -2.359 2.679 -1.171", "O -0.926 0.637 -0.721", "O 1.822 1.089 -2.898", "O -3.522 2.590 1.148", "O -1.082 1.837 2.267", "H 3.031 -3.971 1.051", "H 1.064 -4.523 -0.233", "H 2.815 -3.193 -1.227", "H -2.652 -1.333 -1.951", "H -1.252 -2.796 -3.251", "H -0.949 -0.418 -3.427", "H 2.486 0.658 2.133", "H 3.301 2.013 0.287", "H 3.989 -0.299 0.488", "H -1.001 -3.186 2.073", "H 0.529 -1.888 3.448", "H -1.825 -1.357 3.427", "H 0.575 1.940 -2.650", "H -0.905 0.901 2.015", "H -2.891 2.649 -0.298", "H 1.863 0.637 -2.028", "H 1.649 0.388 -3.546", "H -4.185 1.887 1.227", "H -2.763 2.299 1.704", "H -0.398 2.619 1.001", "H -0.719 1.958 3.158"], "intermediate 1": ["Si 0.947 -2.769 -1.146", "O 1.067 -1.154 -1.456", "Si 0.318 0.222 -0.928", "O 1.222 1.268 -1.957", "Si 2.389 1.051 -3.079", "O -1.146 0.690 -1.592", "Si -1.461 1.903 -2.678", "O 0.870 0.964 0.466", "Si 1.772 2.351 0.615", "O -2.427 -2.206 1.469", "P -2.155 -0.968 0.589", "O -2.684 0.327 1.259", "O -3.058 -1.177 -0.682", "O -0.688 -0.894 0.234", "O 0.706 -0.403 2.878", "O -0.457 -2.851 2.874", "O -1.539 1.032 3.405", "H 1.289 -3.086 0.262", "H -0.406 -3.287 -1.459", "H 1.930 -3.434 -2.035", "H 3.612 0.439 -2.497", "H 2.746 2.385 -3.623", "H 1.926 0.195 -4.202", "H -1.028 3.221 -2.160", "H -0.839 1.644 -3.997", "H -2.935 1.907 -2.841", "H 1.888 2.582 2.075", "H 3.131 2.194 0.049", "H 1.089 3.508 -0.006", "H -1.613 -2.524 2.064", "H -2.219 0.642 2.136", "H -2.762 -0.583 -1.404", "H 1.540 -0.233 3.342", "H 0.808 -0.014 1.977", "H 0.059 -2.002 2.898", "H 0.103 -3.478 2.387", "H -0.668 0.562 3.349", "H -1.325 1.978 3.411"], "saddle 2": ["Si 0.779 -3.049 -1.566", "O -0.140 -2.173 -0.511", "Si -0.452 -0.456 -0.524", "O 0.823 -0.152 -1.521", "Si 1.407 1.029 -2.510", "O -1.986 -0.604 -1.110", "Si -3.023 -1.858 -1.399", "O -0.805 1.397 -0.444", "Si -2.226 2.133 -0.947", "O 0.232 -0.622 3.602", "P 0.485 -1.165 2.247", "O 1.999 -1.228 1.832", "O -0.022 -2.651 2.107", "O -0.245 -0.327 1.148", "O -0.244 2.102 3.553", "O 0.650 2.589 1.086", "O 2.990 1.123 1.183", "H 0.427 -2.750 -2.975", "H 0.491 -4.479 -1.293", "H 2.229 -2.812 -1.362", "H 2.033 2.114 -1.718", "H 0.326 1.592 -3.354", "H 2.431 0.399 -3.374", "H -4.285 -1.254 -1.884", "H -3.281 -2.618 -0.154", "H -2.482 -2.768 -2.435", "H -2.452 1.905 -2.389", "H -3.388 1.687 -0.149", "H -2.001 3.578 -0.705", "H -0.114 1.974 0.276", "H 2.422 -0.340 1.606", "H -0.164 -2.838 1.141", "H -0.128 1.125 3.639", "H 0.287 2.442 2.009", "H 1.526 2.130 1.079", "H -1.197 2.254 3.647", "H 3.471 1.098 0.339", "H 3.626 1.473 1.829"], "intermediate 2": ["Si 0.479 -3.080 -1.699", "O -0.336 -2.169 -0.586", "Si -0.536 -0.453 -0.532", "O 0.687 -0.156 -1.584", "Si 1.290 1.017 -2.572", "O -2.104 -0.446 -1.028", "Si -3.257 -1.593 -1.325", "O -0.784 1.473 -0.376", "Si -2.201 2.302 -0.754", "O 0.349 -0.733 3.542", "P 0.496 -1.263 2.168", "O 1.975 -1.419 1.667", "O -0.121 -2.708 2.036", "O -0.236 -0.356 1.122", "O -0.044 2.006 3.595", "O 0.896 2.556 1.115", "O 3.124 0.849 1.036", "H 0.081 -2.725 -3.082", "H 0.115 -4.494 -1.436", "H 1.946 -2.930 -1.554", "H 2.006 2.046 -1.783", "H 0.201 1.653 -3.350", "H 2.239 0.354 -3.495", "H -4.480 -0.862 -1.726", "H -3.524 -2.386 -0.103", "H -2.833 -2.493 -2.423", "H -2.518 2.128 -2.184", "H -3.322 1.873 0.107", "H -1.882 3.722 -0.478", "H -0.071 1.952 0.253", "H 2.453 -0.556 1.444", "H -0.328 -2.882 1.082", "H 0.470 2.390 4.321", "H 0.571 2.407 2.044", "H 1.716 2.018 1.049", "H 0.100 1.032 3.662", "H 3.819 1.119 1.658", "H 3.563 0.805 0.170"], "saddle 3": ["Si 0.899 -3.237 -1.560", "O -0.020 -2.299 -0.550", "Si -0.359 -0.646 -0.577", "O 0.855 -0.158 -1.536", "Si 1.319 1.094 -2.511", "O -1.878 -0.651 -1.157", "Si -3.048 -1.773 -1.492", "O -0.797 1.536 -0.500", "Si -2.295 2.177 -0.847", "O 0.169 -0.526 3.547", "P 0.469 -1.144 2.238", "O 1.987 -1.241 1.864", "O -0.048 -2.634 2.183", "O -0.229 -0.371 1.061", "O -0.324 2.183 3.598", "O 0.784 2.715 1.150", "O 3.065 1.029 1.177", "H 0.531 -2.990 -2.975", "H 0.617 -4.647 -1.208", "H 2.341 -2.957 -1.366", "H 1.860 2.213 -1.710", "H 0.189 1.556 -3.348", "H 2.389 0.556 -3.383", "H -4.214 -1.028 -2.014", "H -3.417 -2.500 -0.255", "H -2.559 -2.732 -2.510", "H -2.611 1.948 -2.272", "H -3.351 1.591 0.012", "H -2.215 3.635 -0.582", "H -0.185 2.031 0.153", "H 2.440 -0.367 1.619", "H -0.124 -2.942 1.249", "H -0.203 1.204 3.627", "H 0.389 2.570 2.047", "H 1.605 2.176 1.146", "H -1.284 2.317 3.583", "H 3.503 0.975 0.311", "H 3.751 1.341 1.789"], "the products' complex": ["Si 1.565 2.494 -0.523", "O 0.877 1.031 -0.857", "Si 0.583 -0.503 -0.492", "O 0.619 -1.422 -1.802", "Si -0.102 -2.410 -2.913", "O 1.673 -1.068 0.579", "Si 3.010 -2.067 0.509", "O -1.742 0.283 -3.162", "Si -0.951 1.634 -3.673", "O -1.864 1.643 0.803", "P -2.238 0.184 0.403", "O -2.969 -0.534 1.573", "O -3.050 0.177 -0.839", "O -0.877 -0.611 0.250", "O -1.632 -1.199 3.633", "O -0.295 2.115 2.745", "O 0.893 -0.286 3.183", "H 2.490 2.346 0.624", "H 2.309 2.932 -1.725", "H 0.502 3.468 -0.203", "H -1.523 -2.622 -2.568", "H 0.048 -1.828 -4.262", "H 0.615 -3.707 -2.860", "H 3.969 -1.527 -0.480", "H 3.597 -2.068 1.865", "H 2.583 -3.429 0.120", "H 0.454 1.286 -3.991", "H -0.981 2.699 -2.640", "H -1.591 2.154 -4.909", "H -1.245 1.802 1.615", "H -2.412 -0.797 2.405", "H -2.267 0.285 -2.320", "H -0.684 -0.941 3.509", "H -1.628 -2.164 3.730", "H 0.187 1.280 2.971", "H -0.783 2.357 3.547", "H 1.251 -0.589 2.323", "H 1.608 -0.398 3.829"], "saddle 4": ["Si 2.673 -2.070 0.189", "O 1.663 -0.793 0.445", "Si 0.278 -0.283 -0.458", "O 0.581 -1.315 -1.707", "Si -0.291 -2.144 -2.835", "O 0.792 1.306 -0.486", "Si 2.333 1.937 -0.424", "O -1.255 0.356 -1.396", "Si -1.271 1.591 -2.523", "O -2.548 -0.476 2.481", "P -2.281 -0.998 1.107", "O -2.534 -2.568 1.155", "O -3.080 -0.389 -0.047", "O -0.760 -0.819 0.747", "O 1.473 0.099 3.032", "O -0.802 1.252 3.226", "O -0.832 2.878 1.230", "H 3.481 -1.894 -1.042", "H 3.587 -2.126 1.356", "H 1.929 -3.351 0.104", "H -1.492 -2.747 -2.208", "H -0.707 -1.256 -3.946", "H 0.588 -3.212 -3.363", "H 2.831 1.985 0.967", "H 3.248 1.143 -1.274", "H 2.223 3.314 -0.956", "H -0.053 1.500 -3.354", "H -1.348 2.913 -1.862", "H -2.479 1.388 -3.356", "H -1.515 0.556 2.992", "H -2.479 -3.011 0.290", "H -2.244 0.041 -0.843", "H 1.524 -0.678 3.610", "H 1.570 -0.251 2.111", "H -0.825 1.932 2.458", "H 0.113 0.777 3.171", "H -1.731 3.019 0.892", "H -0.361 2.394 0.520"]}, "run_times": ["search by a learned potential (OrbMol-v2) plus a model of solvation (38 atoms): 871 s on 32 vCPUs (Intel Xeon).", "convergence of saddles, with the descents to their ends, by B3LYP-D4 in C-PCM water, in PySCF, 4 runs (38 atoms): 1,346 to 1,865 s each on 16 vCPUs (AMD EPYC, Intel Xeon).", "relaxation of the lowest candidates by B3LYP-D4 in C-PCM water, in PySCF, 5 runs (38 atoms): 733 to 1,150 s each on 16 vCPUs (AMD EPYC, Intel Xeon).", "vibrations by B3LYP-D4 in C-PCM water, in PySCF, 18 runs (38 atoms): 930 to 1,598 s each on 32 vCPUs (AMD EPYC, Intel Xeon).", "def2-TZVPD single points in PySCF, in four functionals in SMD water, and in ωB97M-V also in C-PCM and a vacuum, 9 runs (38 atoms): 807 to 968 s each on 16 vCPUs (AMD EPYC).", "search by a learned potential (OrbMol-v2) plus a model of solvation, 4 runs (17 to 23 atoms): 227 to 487 s each on 16 vCPUs (AMD EPYC, Intel Xeon).", "relaxation of the lowest candidates by B3LYP-D4 in C-PCM water, in PySCF, 2 runs (21 to 23 atoms): 409 to 603 s each on 8 vCPUs (AMD EPYC).", "vibrations by B3LYP-D4 in C-PCM water, in PySCF, 4 runs (17 to 23 atoms): 212 to 815 s each on 16 vCPUs (AMD EPYC).", "relaxation of the lowest candidates by B3LYP-D4 in C-PCM water, in PySCF, 4 runs (6 to 17 atoms): 17 to 276 s each on 4 vCPUs (AMD EPYC, Intel Xeon).", "def2-TZVPD single points in PySCF, in four functionals in SMD water, and in ωB97M-V also in C-PCM and a vacuum, 6 runs (6 to 23 atoms): 39 to 795 s each on 4 vCPUs (AMD EPYC, Intel Xeon).", "search by a learned potential (OrbMol-v2) plus a model of solvation, 2 runs (6 to 8 atoms): 18 to 161 s each on 4 vCPUs (AMD EPYC).", "vibrations by B3LYP-D4 in C-PCM water, in PySCF, 2 runs (6 to 8 atoms): 21 to 79 s each on 4 vCPUs (AMD EPYC)."]}